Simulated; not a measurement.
{"formula": "Ti3NbB4", "space_group": "Amm2", "property": "Bader charges", "method": {"name": "r²SCAN, with Bader's analysis of the density", "program": "our DFT code", "known_error": "In our tests on over 100 crystals, our DFT code's and VASP's mean charges of an element differed by 0.01 e in the median, and by about 0.3 e at most, in perchlorates, where our DFT code's match a calculation with all the electrons."}, "notes": ["Sites are numbered by element in the order of the structure's list, and are given only where an element's atoms differ by 0.05 e or more.", "A Bader charge is not an oxidation state: in a salt it's usually smaller, and in an alloy it also counts how the atoms share the space.", "Our own script averages the atoms' charges, and gives any maximum of the density on a bond between two like atoms of a non-metal or metalloid to those atoms.", "Electrons between the atoms, as in an electride, count as an atom's unless the density has a maximum there."], "structure": {"cell": {"a": 6.14, "b": 3.284, "c": 8.563}, "sites": [["Ti", "2a", 0, 0, 0], ["Ti", "4c", 0.247, 0, 0.2895], ["Nb", "2b", 0.5, 0, 1.0002], ["B", "2a", 0, 0, 0.7014], ["B", "2b", 0.5, 0, 0.7052], ["B", "4c", 0.2479, 0, 0.5873]], "relaxed_in": "r²SCAN", "starting_structure": "a calculated one, made by putting other elements into a structure from the Materials Project or the Crystallography Open Database and relaxing it with the learned potential PET-OMat"}, "values": {"mean_charges_e": {"Ti": 1.36, "Nb": 0.91, "B": -1.25}, "charges_of_unlike_sites_e": {"B1": -1.3, "B2": -1.21, "B3": -1.24}, "mean_basin_volumes_Å3": {"Ti": 9.6, "Nb": 14.1, "B": 10.9}}, "ground_state": {"method": "r²SCAN", "program": "our DFT code", "energy_above_hull_meV_per_atom": 1, "magnetic_order": "none"}, "run_times": {"this_property": ["Our DFT code, r²SCAN single point with Bader charges (8 atoms, 1,024 k-points): 33 s on 4 vCPUs (AMD EPYC)."]}}